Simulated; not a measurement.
{"formula": "Zn4TeSe3", "space_group": "P-43m", "property": "point defect", "of": {"defect": "interstitial H"}, "method": {"name": "DD-RSH-CAM supercell at one k-point, with the atoms relaxed from where r²SCAN+rVV10 left them after a search in PBEsol, and corrected for its size, with r²SCAN+rVV10's changes of energy in a larger supercell of 96 atoms", "program": "VASP 6.6.1, with our DFT code for the band gap and the permittivities, and pydefect 0.10.1 for the correction", "known_error": "Hydrogen's levels were 0.13 eV from measured ones on average in eight semiconductors; those tests had no larger supercell and no relaxation in the hybrid."}, "notes": ["Charges from +1 to −1 were calculated, in a supercell of 48 atoms whose images lie 10.0 Å apart. There, at one mean-value k-point, away from Γ, VASP relaxed 14 defect structures with PBEsol, and then, with r²SCAN+rVV10, the best at each charge that the defect held. A relaxation stops, often at its first step in the second functional, once it is predicted to gain under 4 meV more in the first or 8 meV in the second, and that gain is counted. One that runs out of steps may have up to 50 meV left. The size correction (after Kumagai and Oba) uses a static permittivity of 9.7.", "Only its likeliest places were calculated, so a lower one may have been missed. Only the nearest neighbours are listed, so longer bonds may be left out.", "The remaining notes are on the crystal's structure and ground state.", "The gap in r²SCAN+rVV10 is typically 20 to 30% too narrow, by our tests.", "With spin–orbit coupling a gap in r²SCAN+rVV10 is usually too narrow, so it needn't be nearer the real one than the gap without."], "values": {"host_band_gap_eV": 2.61, "stable_charges": [1, -1], "transition_levels": [{"charges": "+1/-1", "above_valence_band_eV": 1.54, "below_conduction_band_eV": 1.07}]}, "structure": {"cell": {"a": 5.754}, "sites": [["Zn", "4e", 0.2591, 0.2591, 0.2591], ["Te", "1a", 0, 0, 0], ["Se", "3c", 0, 0.5, 0.5]], "relaxed_in": "r²SCAN+rVV10", "starting_structure": "an ordered model of a disordered alloy, made by putting other elements into a structure from the Materials Project or the Crystallography Open Database and relaxing it with the learned potential PET-OMat"}, "ground_state": {"method": "r²SCAN+rVV10", "program": "our DFT code", "energy_above_hull_meV_per_atom": 20, "magnetic_order": "none"}, "notes_on_the_results": {"notes": ["VASP then relaxed the perfect cell and four of the defect's structures in DD-RSH-CAM, on the same lattice but without dispersion forces. The perfect cell's atoms moved by up to 0.02 Å, which gained 0.01 eV, and the defect's structures were given the same moves beforehand. The valence-band top is the perfect cell's highest level, moved by r²SCAN's step from its k-point to the true top. The gap of 2.61 eV is DD-RSH-CAM's by our DFT code on r²SCAN's structure, less the 0.04 eV by which relaxing narrowed it at the cell's k-point. These values leave out spin–orbit coupling, which narrows the ground state's gap by 0.17 eV. DD-RSH-CAM's share of exact exchange falls from 100% at short range to 15% at long range, which is the inverse of the crystal's electronic permittivity, and is half way between at 0.4 Å.", "With r²SCAN+rVV10, VASP also relaxed the states that are stable or nearly so in a larger supercell, of 96 atoms whose images lie 14.1 Å apart, and corrected them likewise. That changed their energies by 0.00 eV at +1, −0.02 eV at 0 and −0.04 eV at −1. DD-RSH-CAM wasn't run in that cell, and its energies at those charges are given the same changes.", "As the Fermi level rises through the gap, the defect's charge goes from +1 to −1. (+1/−1) lies 1.54 eV above the valence-band top and 1.07 eV below the conduction-band bottom. It takes more than one electron at once (negative U), and there the charge 0 lies 0.69 eV higher.", "Counting from the valence-band top, the study from r²SCAN+rVV10's energies, in HSE06's gap of 2.1 eV, has (+1/−1) at 1.21 eV. That puts (+1/−1) 0.92 eV below HSE06's conduction-band bottom.", "At a charge of +1, it has 1 Se at 1.48 Å, and one Zn atom has moved 0.7 Å away from it. At a charge of −1, it has 2 Zn at 1.82 Å.", "The defect's own relaxation in DD-RSH-CAM gained 0.02 eV at +1, 0.07 eV at 0 and 0.03 eV at −1.", "From H₂ gas at 1000 K and 1 bar, whatever else that would form, H⁺ costs 0.72 eV with the Fermi level at the valence-band top."]}, "run_times": {"this_property": ["Our DFT code, r²SCAN DFPT permittivity and Born charges with their ground state (8 atoms, 5×5×5 k-mesh, 7×7×7 k-mesh for the density and further k-points of its own for the field's response): 69 s on 4 vCPUs (AMD EPYC).", "Our DFT code, RPA@r²SCAN dielectric matrix at one q-point with its ground state (8 atoms, 4 k-points, 795 empty bands, 150 eV screening cutoff): 10 s on 16 vCPUs (AMD EPYC).", "Our DFT code, DD-RSH-CAM single point (8 atoms, 54 k-points): 24 s on 16 vCPUs (AMD EPYC).", "Our DFT code, r²SCAN single point, 2 runs (8 atoms): 8 s (54 k-points) and 8 s (256 k-points) on 4 vCPUs (AMD EPYC).", "Our DFT code, r²SCAN single point with band energies, 3 runs (8 atoms): from 7 s (54 k-points, bands at 3 k-points) to 10 s (54 k-points, bands at 36 k-points) on 4 vCPUs (AMD EPYC), summing to 25 s.", "Our DFT code, HSE06 single point (8 atoms, 54 k-points): 17 s on 16 vCPUs (AMD EPYC).", "Our DFT code, r²SCAN DFPT Γ-point phonons, permittivity and Born charges with their ground state (8 atoms, 5×5×5 k-mesh, 7×7×7 k-mesh for the density and further k-points of its own for the field's response): 40 s on 16 vCPUs (AMD EPYC).", "pydefect, finite-size charge corrections, 22 runs: 2 to 3 s each on 4 vCPUs, summing to 55 s.", "Its runs, timed or not, include those on the perfect crystal, and the semilocal search for the defect's structures."]}}